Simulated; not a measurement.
{"material": "amorphous Si₀.₈Al₀.₂O₀.₇₆N₀.₇₆ on 4H-SiC", "family": "amorphous insulators on GaN and silicon carbide", "design": {"channel": "4H-SiC", "host": "Si", "guest": "Al", "share": 0.2, "nitrogen": 0.5}, "what": "one periodic stack of amorphous Si₀.₈Al₀.₂O₀.₇₆N₀.₇₆ and 4H-SiC(0001), with two interfaces", "formula": "Al10C120H24N42O42Si159", "method": "Quenched from the melt with the learned potential PET-MAD, and partly relaxed in r²SCAN with the channel's inner planes held. The barriers use this stack's line-up, HSE06 edges for the channel, and dielectric-dependent PBE0 edges for the vibrating glass. The channel is two mirrored halves, whose backs are capped with hydrogen and face each other across a gap.", "check_against_measurements": {"summary": "Barriers for holes were compared with 18 photoemission values from three groups, mostly of simple oxides on GaN. A change of insulator within one group's values was 0.63 eV off, against 1.03 eV for predicting no change, but among the metal oxides alone it was hardly better than predicting no change. Barriers for electrons failed the same check (1.6 eV off, no better than no change), and oxynitrides, the interface's own dipole and the other properties are unchecked.", "properties": {"barrier for holes": {"bar": "missed, with an error in a change of 0.63 eV, where 0.5 was allowed and predicting no change gives 1.03", "least_change_taken_as_resolved": "0.65 eV"}}, "failed": {"barrier for electrons": "an error in a change of 1.63 eV, against a bar of 0.50 and 1.60 for predicting no change"}}, "known_limit": "Against 12 measured cases on GaN and SiC, ten of this method's conduction edges were within about 0.8 eV, as often high as low. MgO's was about 3 eV too low, and that of an oxide of Al and Ti 1.5 eV too high. So a change in the barrier for electrons between insulators was no better than predicting none.", "caveats": ["By our own rule, a cell is partly crystallised if its cations' strongest Bragg peak is over half a perfect crystal's. Glassy ones have 0.15 to 0.4 of it, and some lie between.", "The hybrid's gaps of these glasses can miss those of real films by about 2 eV either way. Silica's is 9.9 eV against a measured 8.9 (Afanas'ev and Stesmans, 2000), and MgO's barriers on GaN are 2.3 eV for holes and 0.1 for electrons, against a measured 1.2 and 2.8 (Supardan and colleagues, 2019)."], "against_photoemission": "This very pair wasn't compared. In the check's SiO₂ on 4H-SiC, the insulator's conduction edge over the channel's valence edge is 0.13 eV above one group's measured value, and the barrier for holes is 0.88 eV above one group's measured value. Nitrogen moves the valence edge, and this design may miss by another amount.", "quench_ps": 13.8, "partly_crystallised": false, "strongest_bragg_peak_of_the_cations": 0.238, "barriers_ev": {"electrons": 2.679, "holes": 0.296}, "r2scan_gap_at_one_k_point_ev": 0.151, "largest_force_left_ev_angstrom": 0.069, "structure_from_learned_potential": {"lattice_angstrom": [[9.228, 5.328, 0.0], [-9.228, 5.328, 0.0], [0.0, 0.0, 46.756]], "sites_fractional": [["Si", 0.0069, 0.4993, 0.5863], ["Si", 0.1689, 0.8353, 0.5854], ["Si", 0.9967, 0.0006, 0.5893], ["Si", 0.165, 0.3336, 0.5851], ["Si", 0.3363, 0.6698, 0.5841], ["Si", 0.3288, 0.1727, 0.5882], ["Si", 0.4986, 0.5035, 0.5876], ["Si", 0.6691, 0.8347, 0.5859], ["Si", 0.5011, 0.0035, 0.5863], ["Si", 0.6692, 0.3357, 0.5794], ["Si", 0.8394, 0.668, 0.5904], ["Si", 0.8377, 0.1733, 0.5855], ["C", 0.169, 0.6677, 0.5718], ["C", 0.3348, 0.0064, 0.5741], ["C", 0.1652, 0.1667, 0.5728], ["C", 0.3349, 0.502, 0.5722], ["C", 0.5029, 0.8367, 0.5722], ["C", 0.5005, 0.3366, 0.5743], ["C", 0.67, 0.6661, 0.5749], ["C", 0.831, 0.0017, 0.5729], ["C", 0.6661, 0.167, 0.5723], ["C", 0.8379, 0.502, 0.5737], ["C", 0.0001, 0.8327, 0.5739], ["C", 0.0026, 0.3356, 0.5713], ["Si", 0.1669, 0.6663, 0.5318], ["Si", 0.3327, 0.0013, 0.5328], ["Si", 0.1656, 0.1655, 0.5327], ["Si", 0.3335, 0.5005, 0.532], ["Si", 0.5008, 0.8341, 0.5319], ["Si", 0.4992, 0.3339, 0.5321], ["Si", 0.668, 0.6669, 0.5331], ["Si", 0.8332, 0.0, 0.5326], ["Si", 0.6663, 0.1658, 0.5314], ["Si", 0.835, 0.5014, 0.5321], ["Si", 0.9994, 0.8333, 0.5333], ["Si", 0.0009, 0.3337, 0.5317], ["C", 0.1667, 0.5, 0.5189], ["C", 0.3333, 0.8333, 0.5189], ["C", 0.1667, 1.0, 0.5189], ["C", 0.3333, 0.3333, 0.5189], ["C", 0.5, 0.6667, 0.5189], ["C", 0.5, 0.1667, 0.5189], ["C", 0.6667, 0.5, 0.5189], ["C", 0.8333, 0.8333, 0.5189], ["C", 0.6667, 1.0, 0.5189], ["C", 0.8333, 0.3333, 0.5189], ["C", 0.0, 0.6667, 0.5189], ["C", 0.0, 0.1667, 0.5189], ["Si", 0.1667, 0.5, 0.4784], ["Si", 0.3333, 0.8333, 0.4784], ["Si", 0.1667, 1.0, 0.4784], ["Si", 0.3333, 0.3333, 0.4784], ["Si", 0.5, 0.6667, 0.4784], ["Si", 0.5, 0.1667, 0.4784], ["Si", 0.6667, 0.5, 0.4784], ["Si", 0.8333, 0.8333, 0.4784], ["Si", 0.6667, 1.0, 0.4784], ["Si", 0.8333, 0.3333, 0.4784], ["Si", 0.0, 0.6667, 0.4784], ["Si", 0.0, 0.1667, 0.4784], ["C", 0.1667, 0.6667, 0.4649], ["C", 0.3333, 0.0, 0.4649], ["C", 0.1667, 0.1667, 0.4649], ["C", 0.3333, 0.5, 0.4649], ["C", 0.5, 0.8333, 0.4649], ["C", 0.5, 0.3333, 0.4649], ["C", 0.6667, 0.6667, 0.4649], ["C", 0.8333, 0.0, 0.4649], ["C", 0.6667, 0.1667, 0.4649], ["C", 0.8333, 0.5, 0.4649], ["C", 0.0, 0.8333, 0.4649], ["C", 0.0, 0.3333, 0.4649], ["Si", 0.1667, 0.6667, 0.4246], ["Si", 0.3333, 0.0, 0.4246], ["Si", 0.1667, 0.1667, 0.4246], ["Si", 0.3333, 0.5, 0.4246], ["Si", 0.5, 0.8333, 0.4246], ["Si", 0.5, 0.3333, 0.4246], ["Si", 0.6667, 0.6667, 0.4246], ["Si", 0.8333, 0.0, 0.4246], ["Si", 0.6667, 0.1667, 0.4246], ["Si", 0.8333, 0.5, 0.4246], ["Si", 0.0, 0.8333, 0.4246], ["Si", 0.0, 0.3333, 0.4246], ["C", 1.0, 0.5, 0.4112], ["C", 0.1667, 0.8333, 0.4112], ["C", 0.0, 0.0, 0.4112], ["C", 0.1667, 0.3333, 0.4112], ["C", 0.3333, 0.6667, 0.4112], ["C", 0.3333, 0.1667, 0.4112], ["C", 0.5, 0.5, 0.4112], ["C", 0.6667, 0.8333, 0.4112], ["C", 0.5, 1.0, 0.4112], ["C", 0.6667, 0.3333, 0.4112], ["C", 0.8333, 0.6667, 0.4112], ["C", 0.8333, 0.1667, 0.4112], ["Si", 1.0, 0.5, 0.3707], ["Si", 0.1667, 0.8333, 0.3707], ["Si", 0.0, 0.0, 0.3707], ["Si", 0.1667, 0.3333, 0.3707], ["Si", 0.3333, 0.6667, 0.3707], ["Si", 0.3333, 0.1667, 0.3707], ["Si", 0.5, 0.5, 0.3707], ["Si", 0.6667, 0.8333, 0.3707], ["Si", 0.5, 1.0, 0.3707], ["Si", 0.6667, 0.3333, 0.3707], ["Si", 0.8333, 0.6667, 0.3707], ["Si", 0.8333, 0.1667, 0.3707], ["C", 0.1667, 0.6667, 0.3572], ["C", 0.3333, 0.0, 0.3572], ["C", 0.1667, 0.1667, 0.3572], ["C", 0.3333, 0.5, 0.3572], ["C", 0.5, 0.8333, 0.3572], ["C", 0.5, 0.3333, 0.3572], ["C", 0.6667, 0.6667, 0.3572], ["C", 0.8333, 0.0, 0.3572], ["C", 0.6667, 0.1667, 0.3572], ["C", 0.8333, 0.5, 0.3572], ["C", 0.0, 0.8333, 0.3572], ["C", 0.0, 0.3333, 0.3572], ["H", 0.1667, 0.6667, 0.3343], ["H", 0.3333, 0.0, 0.3343], ["H", 0.1667, 0.1667, 0.3343], ["H", 0.3333, 0.5, 0.3343], ["H", 0.5, 0.8333, 0.3343], ["H", 0.5, 0.3333, 0.3343], ["H", 0.6667, 0.6667, 0.3343], ["H", 0.8333, 0.0, 0.3343], ["H", 0.6667, 0.1667, 0.3343], ["H", 0.8333, 0.5, 0.3343], ["H", 0.0, 0.8333, 0.3343], ["H", 0.0, 0.3333, 0.3343], ["Si", 0.0032, 0.5048, 0.998], ["Si", 0.1674, 0.8424, 0.9977], ["Si", 0.0004, 0.0029, 0.0], ["Si", 0.1679, 0.3357, 0.0074], ["Si", 0.3314, 0.6798, 0.999], ["Si", 0.3361, 0.1733, 0.0022], ["Si", 0.5024, 0.5056, 0.001], ["Si", 0.6623, 0.8322, 0.9986], ["Si", 0.5022, 0.0063, 0.9997], ["Si", 0.6604, 0.3311, 0.0026], ["Si", 0.8276, 0.6646, 0.9982], ["Si", 0.8269, 0.1711, 0.0005], ["C", 0.163, 0.6718, 0.0126], ["C", 0.3346, 0.004, 0.0134], ["C", 0.1661, 0.1684, 0.015], ["C", 0.3328, 0.5075, 0.0121], ["C", 0.5007, 0.8382, 0.0131], ["C", 0.4985, 0.3389, 0.0158], ["C", 0.6673, 0.6709, 0.0137], ["C", 0.8314, 0.0028, 0.0113], ["C", 0.664, 0.1678, 0.0155], ["C", 0.8341, 0.5001, 0.0118], ["C", 0.9965, 0.8333, 0.0121], ["C", 0.9999, 0.3363, 0.0124], ["Si", 0.1656, 0.6683, 0.0533], ["Si", 0.3339, 0.0002, 0.0538], ["Si", 0.1665, 0.1662, 0.0552], ["Si", 0.334, 0.5022, 0.0543], ["Si", 0.5002, 0.8345, 0.0536], ["Si", 0.4999, 0.334, 0.055], ["Si", 0.6675, 0.6677, 0.0539], ["Si", 0.8322, 0.9995, 0.0532], ["Si", 0.6653, 0.166, 0.0548], ["Si", 0.8343, 0.5009, 0.0533], ["Si", 0.9991, 0.8325, 0.0531], ["Si", 0.9993, 0.3341, 0.0544], ["C", 0.1667, 0.5, 0.0672], ["C", 0.3333, 0.8333, 0.0672], ["C", 0.1667, 1.0, 0.0672], ["C", 0.3333, 0.3333, 0.0672], ["C", 0.5, 0.6667, 0.0672], ["C", 0.5, 0.1667, 0.0672], ["C", 0.6667, 0.5, 0.0672], ["C", 0.8333, 0.8333, 0.0672], ["C", 0.6667, 1.0, 0.0672], ["C", 0.8333, 0.3333, 0.0672], ["C", 0.0, 0.6667, 0.0672], ["C", 0.0, 0.1667, 0.0672], ["Si", 0.1667, 0.5, 0.1077], ["Si", 0.3333, 0.8333, 0.1077], ["Si", 0.1667, 1.0, 0.1077], ["Si", 0.3333, 0.3333, 0.1077], ["Si", 0.5, 0.6667, 0.1077], ["Si", 0.5, 0.1667, 0.1077], ["Si", 0.6667, 0.5, 0.1077], ["Si", 0.8333, 0.8333, 0.1077], ["Si", 0.6667, 1.0, 0.1077], ["Si", 0.8333, 0.3333, 0.1077], ["Si", 0.0, 0.6667, 0.1077], ["Si", 0.0, 0.1667, 0.1077], ["C", 0.1667, 0.6667, 0.1212], ["C", 0.3333, 0.0, 0.1212], ["C", 0.1667, 0.1667, 0.1212], ["C", 0.3333, 0.5, 0.1212], ["C", 0.5, 0.8333, 0.1212], ["C", 0.5, 0.3333, 0.1212], ["C", 0.6667, 0.6667, 0.1212], ["C", 0.8333, 0.0, 0.1212], ["C", 0.6667, 0.1667, 0.1212], ["C", 0.8333, 0.5, 0.1212], ["C", 0.0, 0.8333, 0.1212], ["C", 0.0, 0.3333, 0.1212], ["Si", 0.1667, 0.6667, 0.1616], ["Si", 0.3333, 0.0, 0.1616], ["Si", 0.1667, 0.1667, 0.1616], ["Si", 0.3333, 0.5, 0.1616], ["Si", 0.5, 0.8333, 0.1616], ["Si", 0.5, 0.3333, 0.1616], ["Si", 0.6667, 0.6667, 0.1616], ["Si", 0.8333, 0.0, 0.1616], ["Si", 0.6667, 0.1667, 0.1616], ["Si", 0.8333, 0.5, 0.1616], ["Si", 0.0, 0.8333, 0.1616], ["Si", 0.0, 0.3333, 0.1616], ["C", 1.0, 0.5, 0.1749], ["C", 0.1667, 0.8333, 0.1749], ["C", 0.0, 0.0, 0.1749], ["C", 0.1667, 0.3333, 0.1749], ["C", 0.3333, 0.6667, 0.1749], ["C", 0.3333, 0.1667, 0.1749], ["C", 0.5, 0.5, 0.1749], ["C", 0.6667, 0.8333, 0.1749], ["C", 0.5, 1.0, 0.1749], ["C", 0.6667, 0.3333, 0.1749], ["C", 0.8333, 0.6667, 0.1749], ["C", 0.8333, 0.1667, 0.1749], ["Si", 1.0, 0.5, 0.2154], ["Si", 0.1667, 0.8333, 0.2154], ["Si", 0.0, 0.0, 0.2154], ["Si", 0.1667, 0.3333, 0.2154], ["Si", 0.3333, 0.6667, 0.2154], ["Si", 0.3333, 0.1667, 0.2154], ["Si", 0.5, 0.5, 0.2154], ["Si", 0.6667, 0.8333, 0.2154], ["Si", 0.5, 1.0, 0.2154], ["Si", 0.6667, 0.3333, 0.2154], ["Si", 0.8333, 0.6667, 0.2154], ["Si", 0.8333, 0.1667, 0.2154], ["C", 0.1667, 0.6667, 0.2289], ["C", 0.3333, 0.0, 0.2289], ["C", 0.1667, 0.1667, 0.2289], ["C", 0.3333, 0.5, 0.2289], ["C", 0.5, 0.8333, 0.2289], ["C", 0.5, 0.3333, 0.2289], ["C", 0.6667, 0.6667, 0.2289], ["C", 0.8333, 0.0, 0.2289], ["C", 0.6667, 0.1667, 0.2289], ["C", 0.8333, 0.5, 0.2289], ["C", 0.0, 0.8333, 0.2289], ["C", 0.0, 0.3333, 0.2289], ["H", 0.1667, 0.6667, 0.2518], ["H", 0.3333, 0.0, 0.2518], ["H", 0.1667, 0.1667, 0.2518], ["H", 0.3333, 0.5, 0.2518], ["H", 0.5, 0.8333, 0.2518], ["H", 0.5, 0.3333, 0.2518], ["H", 0.6667, 0.6667, 0.2518], ["H", 0.8333, 0.0, 0.2518], ["H", 0.6667, 0.1667, 0.2518], ["H", 0.8333, 0.5, 0.2518], ["H", 0.0, 0.8333, 0.2518], ["H", 0.0, 0.3333, 0.2518], ["N", 0.7905, 0.532, 0.8141], ["O", 0.7573, 0.0211, 0.6634], ["Al", 0.3411, 0.8741, 0.7436], ["O", 0.4191, 0.0502, 0.8464], ["Si", 0.8074, 0.8411, 0.8294], ["Si", 0.6635, 0.3609, 0.8989], ["Si", 0.8156, 0.1644, 0.9018], ["O", 0.8065, 0.1979, 0.9672], ["N", 0.2132, 0.0145, 0.8107], ["O", 0.2985, 0.1618, 0.7139], ["Si", 0.6789, 0.3439, 0.6894], ["Si", 0.6689, 0.7267, 0.7696], ["N", 0.5008, 0.9984, 0.6234], ["Si", 0.2672, 0.3829, 0.8581], ["Si", 0.8364, 0.1679, 0.6855], ["N", 0.7899, 0.5247, 0.8841], ["Si", 0.2587, 0.6242, 0.7857], ["Si", 0.3379, 0.6328, 0.8967], ["N", 0.5837, 0.0459, 0.798], ["Si", 0.6574, 0.5826, 0.9417], ["N", 0.3853, 0.7442, 0.8082], ["Si", 0.4972, 0.6684, 0.6372], ["Si", 0.7672, 0.1783, 0.7914], ["N", 0.9663, 0.0226, 0.8352], ["Si", 0.4386, 0.2164, 0.8474], ["Si", 0.1602, 0.5385, 0.7367], ["N", 0.2205, 0.6929, 0.7567], ["N", 0.5845, 0.4161, 0.9236], ["O", 0.8013, 0.6434, 0.9633], ["Si", 0.0162, 0.4208, 0.8302], ["Si", 0.0056, 0.337, 0.6362], ["O", 0.0351, 0.0222, 0.9661], ["O", 0.3274, 0.8169, 0.6682], ["N", 0.2897, 0.3442, 0.6741], ["O", 0.4924, 0.6897, 0.6702], ["O", 0.2662, 0.8699, 0.904], ["O", 0.9835, 0.443, 0.7419], ["Si", 0.8192, 0.7, 0.891], ["Al", 0.2681, 0.7899, 0.9401], ["O", 0.9794, 0.7834, 0.906], ["O", 0.0113, 0.6802, 0.6691], ["O", 0.8468, 0.106, 0.7154], ["Al", 0.3218, 0.8879, 0.8666], ["N", 0.8414, 0.2101, 0.6206], ["Si", 0.4463, 0.6962, 0.8386], ["N", 0.0781, 0.0351, 0.7563], ["O", 0.3935, 0.5223, 0.8392], ["O", 0.0409, 0.7651, 0.7829], ["N", 0.5441, 0.546, 0.7798], ["O", 0.8222, 0.7951, 0.6718], ["N", 0.8094, 0.7829, 0.7943], ["N", 0.5091, 0.4944, 0.965], ["O", 0.7035, 0.3216, 0.7236], ["O", 0.3656, 0.698, 0.621], ["O", 0.1562, 0.9305, 0.8637], ["Si", 0.8467, 0.6621, 0.6652], ["Si", 0.1588, 0.3661, 0.6932], ["Al", 0.6249, 0.4304, 0.793], ["N", 0.9757, 0.307, 0.9145], ["Si", 0.3987, 0.3188, 0.698], ["N", 0.7862, 0.5468, 0.7576], ["Si", 0.8184, 0.4101, 0.7486], ["O", 0.6219, 0.3067, 0.9686], ["Al", 0.9673, 0.1266, 0.7431], ["N", 0.63, 0.8226, 0.8304], ["O", 0.1181, 0.5153, 0.8038], ["N", 0.7034, 0.7167, 0.9157], ["O", 0.3368, 0.2795, 0.7664], ["N", 0.3097, 0.009, 0.7621], ["O", 0.3309, 0.2139, 0.6226], ["Si", 0.3073, 0.342, 0.6377], ["O", 0.5216, 0.0204, 0.964], ["O", 0.2772, 0.5005, 0.7627], ["Si", 0.8682, 0.6604, 0.7871], ["O", 0.5098, 0.2857, 0.6806], ["O", 0.3115, 0.4719, 0.8899], ["N", 0.3608, 0.734, 0.8664], ["N", 0.0056, 0.3004, 0.6721], ["N", 0.0254, 0.5039, 0.6236], ["Al", 0.6841, 0.5762, 0.7225], ["Si", 0.0308, 0.6601, 0.6355], ["Si", 0.9317, 0.1654, 0.8452], ["N", 0.1847, 0.0719, 0.9158], ["Si", 0.4078, 0.4486, 0.7563], ["N", 0.3332, 0.1858, 0.9655], ["N", 0.7159, 0.0119, 0.9252], ["O", 0.6025, 0.8337, 0.7711], ["Si", 0.1278, 0.9408, 0.7794], ["N", 0.1827, 0.8131, 0.6216], ["O", 0.0201, 0.5036, 0.9622], ["Al", 0.4133, 0.0688, 0.8006], ["O", 0.8617, 0.1325, 0.7717], ["N", 0.2261, 0.5453, 0.7041], ["O", 0.9856, 0.537, 0.8482], ["O", 0.4675, 0.7431, 0.9184], ["O", 0.1207, 0.2818, 0.7243], ["N", 0.7455, 0.5287, 0.6887], ["Si", 0.2573, 0.1322, 0.7469], ["N", 0.2801, 0.2248, 0.8521], ["Si", 0.6423, 0.8319, 0.9286], ["Si", 0.1819, 0.0368, 0.9499], ["Si", 0.669, 0.1213, 0.9441], ["O", 0.744, 0.3055, 0.7765], ["N", 0.6899, 0.2264, 0.9139], ["O", 0.444, 0.8601, 0.7186], ["Si", 0.0477, 0.455, 0.9309], ["N", 0.8721, 0.2544, 0.8212], ["N", 0.1603, 0.3412, 0.6219], ["O", 0.6505, 0.8073, 0.6227], ["N", 0.0958, 0.3367, 0.8491], ["Si", 0.5624, 0.8791, 0.801], ["N", 0.4673, 0.5044, 0.6248], ["O", 0.5531, 0.2966, 0.8716], ["Si", 0.3454, 0.8507, 0.6357], ["O", 0.7196, 0.7407, 0.7369], ["N", 0.4776, 0.4551, 0.723], ["N", 0.9767, 0.9956, 0.6238], ["Si", 0.8487, 0.5724, 0.8484], ["N", 0.8362, 0.7355, 0.8545], ["O", 0.3257, 0.7067, 0.9655], ["N", 0.7225, 0.2294, 0.6737], ["O", 0.5021, 0.2638, 0.8135], ["N", 0.1848, 0.8756, 0.9613], ["N", 0.8635, 0.6488, 0.6265], ["Al", 0.3808, 0.7281, 0.6925], ["Si", 0.141, 0.0503, 0.8393], ["Si", 0.4911, 0.3295, 0.9535], ["O", 0.1911, 0.6048, 0.9181], ["Al", 0.6753, 0.1095, 0.6428], ["O", 0.6466, 0.809, 0.9639], ["Si", 0.1358, 0.9223, 0.8992], ["Al", 0.8308, 0.9201, 0.6475], ["N", 0.8128, 0.0974, 0.8708]]}, "structure_after_r2scan": {"lattice_angstrom": [[9.228, 5.328, 0.0], [-9.228, 5.328, 0.0], [0.0, 0.0, 46.756]], "sites_fractional": [["Si", 0.0076, 0.4964, 0.5864], ["Si", 0.1694, 0.8332, 0.5856], ["Si", 0.9963, 0.9971, 0.5894], ["Si", 0.1655, 0.3309, 0.5853], ["Si", 0.3364, 0.6674, 0.584], ["Si", 0.3291, 0.1699, 0.5878], ["Si", 0.4983, 0.5006, 0.5874], ["Si", 0.6694, 0.8317, 0.5858], ["Si", 0.5013, 0.0005, 0.5865], ["Si", 0.67, 0.3333, 0.5798], ["Si", 0.8402, 0.665, 0.5904], ["Si", 0.8379, 0.1712, 0.5856], ["C", 0.1693, 0.6658, 0.5717], ["C", 0.3353, 0.0041, 0.574], ["C", 0.1653, 0.1644, 0.5727], ["C", 0.3346, 0.4998, 0.5721], ["C", 0.5031, 0.8343, 0.5722], ["C", 0.5014, 0.3344, 0.574], ["C", 0.6705, 0.664, 0.5747], ["C", 0.8312, 0.9997, 0.5729], ["C", 0.6659, 0.1646, 0.5721], ["C", 0.8384, 0.4997, 0.5735], ["C", 0.001, 0.8307, 0.5738], ["C", 0.0032, 0.3333, 0.5712], ["Si", 0.1669, 0.6658, 0.532], ["Si", 0.3327, 0.0008, 0.5329], ["Si", 0.1655, 0.165, 0.5328], ["Si", 0.3333, 0.5002, 0.5321], ["Si", 0.5008, 0.8338, 0.5321], ["Si", 0.4995, 0.3336, 0.5321], ["Si", 0.6681, 0.6664, 0.5332], ["Si", 0.833, 0.9998, 0.5328], ["Si", 0.6661, 0.1653, 0.5315], ["Si", 0.835, 0.5008, 0.5322], ["Si", 0.9997, 0.8329, 0.5334], ["Si", 0.0011, 0.3334, 0.5318], ["C", 0.1667, 0.5, 0.5189], ["C", 0.3333, 0.8333, 0.5189], ["C", 0.1667, 1.0, 0.5189], ["C", 0.3333, 0.3333, 0.5189], ["C", 0.5, 0.6667, 0.5189], ["C", 0.5, 0.1667, 0.5189], ["C", 0.6667, 0.5, 0.5189], ["C", 0.8333, 0.8333, 0.5189], ["C", 0.6667, 1.0, 0.5189], ["C", 0.8333, 0.3333, 0.5189], ["C", 0.0, 0.6667, 0.5189], ["C", 0.0, 0.1667, 0.5189], ["Si", 0.1667, 0.5, 0.4784], ["Si", 0.3333, 0.8333, 0.4784], ["Si", 0.1667, 1.0, 0.4784], ["Si", 0.3333, 0.3333, 0.4784], ["Si", 0.5, 0.6667, 0.4784], ["Si", 0.5, 0.1667, 0.4784], ["Si", 0.6667, 0.5, 0.4784], ["Si", 0.8333, 0.8333, 0.4784], ["Si", 0.6667, 1.0, 0.4784], ["Si", 0.8333, 0.3333, 0.4784], ["Si", 0.0, 0.6667, 0.4784], ["Si", 0.0, 0.1667, 0.4784], ["C", 0.1667, 0.6667, 0.4649], ["C", 0.3333, 0.0, 0.4649], ["C", 0.1667, 0.1667, 0.4649], ["C", 0.3333, 0.5, 0.4649], ["C", 0.5, 0.8333, 0.4649], ["C", 0.5, 0.3333, 0.4649], ["C", 0.6667, 0.6667, 0.4649], ["C", 0.8333, 0.0, 0.4649], ["C", 0.6667, 0.1667, 0.4649], ["C", 0.8333, 0.5, 0.4649], ["C", 0.0, 0.8333, 0.4649], ["C", 0.0, 0.3333, 0.4649], ["Si", 0.1667, 0.6667, 0.4246], ["Si", 0.3333, 0.0, 0.4246], ["Si", 0.1667, 0.1667, 0.4246], ["Si", 0.3333, 0.5, 0.4246], ["Si", 0.5, 0.8333, 0.4246], ["Si", 0.5, 0.3333, 0.4246], ["Si", 0.6667, 0.6667, 0.4246], ["Si", 0.8333, 0.0, 0.4246], ["Si", 0.6667, 0.1667, 0.4246], ["Si", 0.8333, 0.5, 0.4246], ["Si", 0.0, 0.8333, 0.4246], ["Si", 0.0, 0.3333, 0.4246], ["C", 1.0, 0.5, 0.4112], ["C", 0.1667, 0.8333, 0.4112], ["C", 0.0, 0.0, 0.4112], ["C", 0.1667, 0.3333, 0.4112], ["C", 0.3333, 0.6667, 0.4112], ["C", 0.3333, 0.1667, 0.4112], ["C", 0.5, 0.5, 0.4112], ["C", 0.6667, 0.8333, 0.4112], ["C", 0.5, 1.0, 0.4112], ["C", 0.6667, 0.3333, 0.4112], ["C", 0.8333, 0.6667, 0.4112], ["C", 0.8333, 0.1667, 0.4112], ["Si", 1.0, 0.5, 0.3707], ["Si", 0.1667, 0.8333, 0.3707], ["Si", 0.0, 0.0, 0.3707], ["Si", 0.1667, 0.3333, 0.3707], ["Si", 0.3333, 0.6667, 0.3707], ["Si", 0.3333, 0.1667, 0.3707], ["Si", 0.5, 0.5, 0.3707], ["Si", 0.6667, 0.8333, 0.3707], ["Si", 0.5, 1.0, 0.3707], ["Si", 0.6667, 0.3333, 0.3707], ["Si", 0.8333, 0.6667, 0.3707], ["Si", 0.8333, 0.1667, 0.3707], ["C", 0.1667, 0.6667, 0.3572], ["C", 0.3333, 0.0, 0.3572], ["C", 0.1667, 0.1667, 0.3572], ["C", 0.3333, 0.5, 0.3572], ["C", 0.5, 0.8333, 0.3572], ["C", 0.5, 0.3333, 0.3572], ["C", 0.6667, 0.6667, 0.3572], ["C", 0.8333, 0.0, 0.3572], ["C", 0.6667, 0.1667, 0.3572], ["C", 0.8333, 0.5, 0.3572], ["C", 0.0, 0.8333, 0.3572], ["C", 0.0, 0.3333, 0.3572], ["H", 0.1667, 0.6667, 0.3343], ["H", 0.3333, 0.0, 0.3343], ["H", 0.1667, 0.1667, 0.3343], ["H", 0.3333, 0.5, 0.3343], ["H", 0.5, 0.8333, 0.3343], ["H", 0.5, 0.3333, 0.3343], ["H", 0.6667, 0.6667, 0.3343], ["H", 0.8333, 0.0, 0.3343], ["H", 0.6667, 0.1667, 0.3343], ["H", 0.8333, 0.5, 0.3343], ["H", 0.0, 0.8333, 0.3343], ["H", 0.0, 0.3333, 0.3343], ["Si", 0.002, 0.5012, 0.9979], ["Si", 0.1669, 0.8391, 0.9975], ["Si", 0.0001, 0.0003, 0.9996], ["Si", 0.1666, 0.333, 0.0066], ["Si", 0.3311, 0.6765, 0.9988], ["Si", 0.3354, 0.1703, 0.0017], ["Si", 0.5021, 0.5024, 0.0005], ["Si", 0.6619, 0.8286, 0.9985], ["Si", 0.502, 0.0035, 0.9996], ["Si", 0.6602, 0.3283, 0.0024], ["Si", 0.8273, 0.6618, 0.9982], ["Si", 0.8259, 0.1674, 0.0004], ["C", 0.1625, 0.6687, 0.0125], ["C", 0.3341, 0.0014, 0.0133], ["C", 0.1655, 0.1662, 0.0148], ["C", 0.3329, 0.5052, 0.012], ["C", 0.5005, 0.8356, 0.013], ["C", 0.498, 0.3361, 0.0156], ["C", 0.6667, 0.668, 0.0137], ["C", 0.8311, 0.9999, 0.0113], ["C", 0.6637, 0.1655, 0.0155], ["C", 0.8336, 0.4978, 0.0119], ["C", 0.996, 0.8309, 0.0121], ["C", 0.9985, 0.3335, 0.0126], ["Si", 0.1654, 0.6678, 0.0531], ["Si", 0.334, 0.9999, 0.0535], ["Si", 0.1664, 0.1661, 0.0549], ["Si", 0.3337, 0.5014, 0.054], ["Si", 0.5002, 0.8342, 0.0533], ["Si", 0.4998, 0.3336, 0.0547], ["Si", 0.6673, 0.6671, 0.0536], ["Si", 0.8321, 0.9989, 0.0529], ["Si", 0.6652, 0.1654, 0.0546], ["Si", 0.8342, 0.5004, 0.0531], ["Si", 0.9988, 0.832, 0.0529], ["Si", 0.9993, 0.3335, 0.0542], ["C", 0.1667, 0.5, 0.0672], ["C", 0.3333, 0.8333, 0.0672], ["C", 0.1667, 1.0, 0.0672], ["C", 0.3333, 0.3333, 0.0672], ["C", 0.5, 0.6667, 0.0672], ["C", 0.5, 0.1667, 0.0672], ["C", 0.6667, 0.5, 0.0672], ["C", 0.8333, 0.8333, 0.0672], ["C", 0.6667, 1.0, 0.0672], ["C", 0.8333, 0.3333, 0.0672], ["C", 0.0, 0.6667, 0.0672], ["C", 0.0, 0.1667, 0.0672], ["Si", 0.1667, 0.5, 0.1077], ["Si", 0.3333, 0.8333, 0.1077], ["Si", 0.1667, 1.0, 0.1077], ["Si", 0.3333, 0.3333, 0.1077], ["Si", 0.5, 0.6667, 0.1077], ["Si", 0.5, 0.1667, 0.1077], ["Si", 0.6667, 0.5, 0.1077], ["Si", 0.8333, 0.8333, 0.1077], ["Si", 0.6667, 1.0, 0.1077], ["Si", 0.8333, 0.3333, 0.1077], ["Si", 0.0, 0.6667, 0.1077], ["Si", 0.0, 0.1667, 0.1077], ["C", 0.1667, 0.6667, 0.1212], ["C", 0.3333, 0.0, 0.1212], ["C", 0.1667, 0.1667, 0.1212], ["C", 0.3333, 0.5, 0.1212], ["C", 0.5, 0.8333, 0.1212], ["C", 0.5, 0.3333, 0.1212], ["C", 0.6667, 0.6667, 0.1212], ["C", 0.8333, 0.0, 0.1212], ["C", 0.6667, 0.1667, 0.1212], ["C", 0.8333, 0.5, 0.1212], ["C", 0.0, 0.8333, 0.1212], ["C", 0.0, 0.3333, 0.1212], ["Si", 0.1667, 0.6667, 0.1616], ["Si", 0.3333, 0.0, 0.1616], ["Si", 0.1667, 0.1667, 0.1616], ["Si", 0.3333, 0.5, 0.1616], ["Si", 0.5, 0.8333, 0.1616], ["Si", 0.5, 0.3333, 0.1616], ["Si", 0.6667, 0.6667, 0.1616], ["Si", 0.8333, 0.0, 0.1616], ["Si", 0.6667, 0.1667, 0.1616], ["Si", 0.8333, 0.5, 0.1616], ["Si", 0.0, 0.8333, 0.1616], ["Si", 0.0, 0.3333, 0.1616], ["C", 1.0, 0.5, 0.1749], ["C", 0.1667, 0.8333, 0.1749], ["C", 0.0, 0.0, 0.1749], ["C", 0.1667, 0.3333, 0.1749], ["C", 0.3333, 0.6667, 0.1749], ["C", 0.3333, 0.1667, 0.1749], ["C", 0.5, 0.5, 0.1749], ["C", 0.6667, 0.8333, 0.1749], ["C", 0.5, 1.0, 0.1749], ["C", 0.6667, 0.3333, 0.1749], ["C", 0.8333, 0.6667, 0.1749], ["C", 0.8333, 0.1667, 0.1749], ["Si", 1.0, 0.5, 0.2154], ["Si", 0.1667, 0.8333, 0.2154], ["Si", 0.0, 0.0, 0.2154], ["Si", 0.1667, 0.3333, 0.2154], ["Si", 0.3333, 0.6667, 0.2154], ["Si", 0.3333, 0.1667, 0.2154], ["Si", 0.5, 0.5, 0.2154], ["Si", 0.6667, 0.8333, 0.2154], ["Si", 0.5, 1.0, 0.2154], ["Si", 0.6667, 0.3333, 0.2154], ["Si", 0.8333, 0.6667, 0.2154], ["Si", 0.8333, 0.1667, 0.2154], ["C", 0.1667, 0.6667, 0.2289], ["C", 0.3333, 0.0, 0.2289], ["C", 0.1667, 0.1667, 0.2289], ["C", 0.3333, 0.5, 0.2289], ["C", 0.5, 0.8333, 0.2289], ["C", 0.5, 0.3333, 0.2289], ["C", 0.6667, 0.6667, 0.2289], ["C", 0.8333, 0.0, 0.2289], ["C", 0.6667, 0.1667, 0.2289], ["C", 0.8333, 0.5, 0.2289], ["C", 0.0, 0.8333, 0.2289], ["C", 0.0, 0.3333, 0.2289], ["H", 0.1667, 0.6667, 0.2518], ["H", 0.3333, 0.0, 0.2518], ["H", 0.1667, 0.1667, 0.2518], ["H", 0.3333, 0.5, 0.2518], ["H", 0.5, 0.8333, 0.2518], ["H", 0.5, 0.3333, 0.2518], ["H", 0.6667, 0.6667, 0.2518], ["H", 0.8333, 0.0, 0.2518], ["H", 0.6667, 0.1667, 0.2518], ["H", 0.8333, 0.5, 0.2518], ["H", 0.0, 0.8333, 0.2518], ["H", 0.0, 0.3333, 0.2518], ["N", 0.7946, 0.5178, 0.8143], ["O", 0.76, 0.0136, 0.6627], ["Al", 0.3426, 0.8578, 0.7438], ["O", 0.4233, 0.0372, 0.8471], ["Si", 0.8103, 0.8278, 0.8294], ["Si", 0.6661, 0.3511, 0.8989], ["Si", 0.8178, 0.1523, 0.902], ["O", 0.8057, 0.1889, 0.9671], ["N", 0.2177, 0.0025, 0.8109], ["O", 0.301, 0.1486, 0.7136], ["Si", 0.6807, 0.3327, 0.69], ["Si", 0.6709, 0.7107, 0.77], ["N", 0.5014, 0.994, 0.6236], ["Si", 0.2702, 0.3694, 0.8586], ["Si", 0.8387, 0.1566, 0.6858], ["N", 0.7948, 0.5139, 0.8844], ["Si", 0.26, 0.6082, 0.786], ["Si", 0.3391, 0.6203, 0.897], ["N", 0.5847, 0.0304, 0.7976], ["Si", 0.6597, 0.5749, 0.9415], ["N", 0.3867, 0.7276, 0.8085], ["Si", 0.4976, 0.6626, 0.637], ["Si", 0.7684, 0.1636, 0.7916], ["N", 0.9695, 0.0092, 0.835], ["Si", 0.442, 0.2027, 0.8475], ["Si", 0.1631, 0.5213, 0.7371], ["N", 0.2233, 0.6765, 0.7568], ["N", 0.5871, 0.4081, 0.9233], ["O", 0.8029, 0.638, 0.9634], ["Si", 0.0183, 0.4055, 0.8304], ["Si", 0.0066, 0.332, 0.6365], ["O", 0.0363, 0.0183, 0.9658], ["O", 0.3245, 0.8037, 0.6682], ["N", 0.291, 0.3323, 0.6742], ["O", 0.4922, 0.6817, 0.6699], ["O", 0.2686, 0.8595, 0.9043], ["O", 0.9855, 0.4261, 0.7421], ["Si", 0.8234, 0.6889, 0.8908], ["Al", 0.2633, 0.7792, 0.9399], ["O", 0.9828, 0.7713, 0.9061], ["O", 0.0124, 0.6748, 0.6692], ["O", 0.8517, 0.0907, 0.715], ["Al", 0.3239, 0.8746, 0.8667], ["N", 0.8405, 0.2099, 0.6205], ["Si", 0.4488, 0.6827, 0.8391], ["N", 0.0806, 0.0198, 0.756], ["O", 0.3982, 0.5095, 0.8402], ["O", 0.0458, 0.7525, 0.784], ["N", 0.5476, 0.529, 0.7798], ["O", 0.8184, 0.7829, 0.6713], ["N", 0.8121, 0.7683, 0.7945], ["N", 0.5113, 0.4885, 0.9645], ["O", 0.7047, 0.3112, 0.7241], ["O", 0.3672, 0.6942, 0.6207], ["O", 0.1589, 0.9169, 0.8637], ["Si", 0.8455, 0.6513, 0.6655], ["Si", 0.1604, 0.3547, 0.6934], ["Al", 0.6287, 0.4149, 0.7934], ["N", 0.9774, 0.2961, 0.9149], ["Si", 0.401, 0.3063, 0.698], ["N", 0.7938, 0.5362, 0.7576], ["Si", 0.822, 0.3972, 0.749], ["O", 0.6213, 0.3004, 0.9687], ["Al", 0.9706, 0.1129, 0.7434], ["N", 0.6323, 0.8084, 0.8305], ["O", 0.1192, 0.4973, 0.8037], ["N", 0.7082, 0.7088, 0.9156], ["O", 0.3397, 0.2636, 0.7662], ["N", 0.3113, 0.9934, 0.762], ["O", 0.3329, 0.2101, 0.622], ["Si", 0.3081, 0.3359, 0.6379], ["O", 0.5216, 0.0152, 0.964], ["O", 0.28, 0.4847, 0.7627], ["Si", 0.8729, 0.6473, 0.7875], ["O", 0.5129, 0.2755, 0.6803], ["O", 0.3131, 0.4593, 0.8906], ["N", 0.3612, 0.7202, 0.8667], ["N", 0.0071, 0.2909, 0.6722], ["N", 0.029, 0.5005, 0.6236], ["Al", 0.6886, 0.5612, 0.7237], ["Si", 0.0333, 0.6559, 0.6357], ["Si", 0.9358, 0.1514, 0.8454], ["N", 0.1851, 0.0617, 0.9152], ["Si", 0.4111, 0.4328, 0.7565], ["N", 0.3325, 0.1806, 0.9649], ["N", 0.7149, 0.0014, 0.9253], ["O", 0.6027, 0.816, 0.7714], ["Si", 0.1317, 0.9278, 0.7797], ["N", 0.1844, 0.8095, 0.6217], ["O", 0.019, 0.4971, 0.9622], ["Al", 0.416, 0.0545, 0.8006], ["O", 0.8624, 0.1183, 0.7716], ["N", 0.2278, 0.5332, 0.7041], ["O", 0.9891, 0.5235, 0.8482], ["O", 0.47, 0.7285, 0.9185], ["O", 0.1226, 0.2702, 0.7244], ["N", 0.7485, 0.5173, 0.6889], ["Si", 0.2597, 0.1164, 0.7466], ["N", 0.2839, 0.2121, 0.8524], ["Si", 0.6442, 0.8221, 0.9286], ["Si", 0.1814, 0.0301, 0.9493], ["Si", 0.6692, 0.112, 0.944], ["O", 0.7452, 0.2917, 0.7768], ["N", 0.692, 0.2169, 0.9139], ["O", 0.4471, 0.8498, 0.7183], ["Si", 0.0476, 0.4445, 0.9312], ["N", 0.874, 0.2388, 0.8215], ["N", 0.1612, 0.3365, 0.622], ["O", 0.6501, 0.8017, 0.6224], ["N", 0.0992, 0.3229, 0.8492], ["Si", 0.5637, 0.8637, 0.8011], ["N", 0.4669, 0.4991, 0.6244], ["O", 0.5606, 0.2888, 0.8709], ["Si", 0.3461, 0.8465, 0.6362], ["O", 0.7217, 0.7256, 0.7372], ["N", 0.4812, 0.4416, 0.7231], ["N", 0.9773, 0.9902, 0.6237], ["Si", 0.8527, 0.5593, 0.8485], ["N", 0.839, 0.722, 0.8544], ["O", 0.3251, 0.7012, 0.9653], ["N", 0.7242, 0.218, 0.6746], ["O", 0.5053, 0.2488, 0.8136], ["N", 0.1837, 0.8692, 0.9611], ["N", 0.8651, 0.6419, 0.6263], ["Al", 0.3803, 0.7162, 0.6927], ["Si", 0.1445, 0.0382, 0.8393], ["Si", 0.4915, 0.323, 0.9531], ["O", 0.1919, 0.5939, 0.9183], ["Al", 0.6768, 0.1032, 0.6432], ["O", 0.6461, 0.8008, 0.964], ["Si", 0.138, 0.9109, 0.8991], ["Al", 0.8326, 0.9112, 0.6474], ["N", 0.8198, 0.0831, 0.8716]]}, "definitions": "The barrier for holes is the channel's valence edge less the insulator's, and that for electrons is the insulator's conduction edge less the channel's. By our own rule, the glass's valence edge passes over one filled level for every 20 anions, which in oxides usually puts it 0.2 to 0.7 eV under the highest, and with nitrogen can put it further. Its conduction edge passes over up to as many empty levels that are spread over fewer than ten atoms.", "run_times": ["r²SCAN and HSE06 on the channel's crystal (8 atoms): 8 s on 16 vCPUs (Intel Xeon).", "melt, quench and vibrations of the glass with PET-MAD, 6 runs (126 atoms): 1,090 to 1,171 s each on 4 vCPUs (Intel Xeon).", "r²SCAN relaxation of the glass in the DFT code, 5 runs (126 atoms): 115 to 308 s each on 16 vCPUs (AMD EPYC, Intel Xeon).", "levels of the glass in the DFT code, once with HSE06 and twice with dielectric-dependent PBE0, 5 runs (126 atoms): 149 to 231 s each on 16 vCPUs (AMD EPYC).", "r²SCAN relaxation of the glass in the DFT code, with no result: 765 s on 16 vCPUs (Intel Xeon).", "melt and quench of the insulator on the channel with PET-MAD, 10 runs (301 atoms): 784 to 2,051 s each on 16 vCPUs (AMD EPYC, Intel Xeon).", "r²SCAN relaxation of the stack in the DFT code, 10 runs (397 atoms): 157 to 640 s each on 16 vCPUs (AMD EPYC, Intel Xeon)."]}